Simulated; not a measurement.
{"material": "amorphous Al₀.₈Hf₀.₂O₁.₆ on monolayer WSe₂", "family": "amorphous insulators on monolayer channels", "design": {"channel": "WSe2", "host": "Al", "guest": "Hf", "share": 0.2, "nitrogen": 0}, "what": "one periodic stack of amorphous Al₀.₈Hf₀.₂O₁.₆ and monolayer WSe₂, with two interfaces", "formula": "Al44Hf11W12H8O92Se24", "method": "A stack is periodic, with one perfect trigonal prismatic sheet of 12 formula units between the two faces of a film of the insulator. The film was melted and quenched alone by the learned potential PET-MAD, with every mass set to 25 u, and four hydrogens on each face, which extra anions balance (two H₂O in an oxide). Restraints kept it within 21 Å, the anions apart, and each hydrogen on an anion near its face. That potential, with D3's dispersion, laid the sheet on the film and set the stack's height. Then r²SCAN+rVV10 relaxed its atoms for up to about eight steps at Γ, and r²SCAN at one other k-point lined up the sheet and the film's middle by the potentials at their atoms. The insulator's edges are medians over 6 cells of the glass alone, which PET-MAD quenched and r²SCAN relaxed. They are from PBE0 with 1/ε∞ of exact exchange, in one snapshot of PET-MAD's zero-point and 300 K vibrations. The sheet is cut from the 2H crystal, as r²SCAN+rVV10 relaxes that. Its edges are the free sheet's in HSE06, each moved as spin–orbit coupling moves r²SCAN's. The code is our DFT code, but for the crystal, the spin–orbit shifts and the glass's ε∞, which are VASP's.", "check_against_measurements": {"summary": "This method failed its check, against 20 barriers for holes by photoemission on MoS₂ and WS₂ of one or more layers. A change of insulator was 1.31 eV off (root mean square), where 0.5 was allowed and predicting no change gives 1.28. The values were 1.0 eV off, and the worst, one each of TiO₂ and ZnO, 2.5 eV. Three changes of channel on silica were 0.95 eV off, against 0.57. Six conduction edges by internal photoemission were from 0.4 eV too low to 1.4 eV too high. These figures are from before hydrogen was tethered to the anions in the melt. The channel's gap, which the barrier for electrons subtracts, is unchecked, as are the density, the permittivity and the bonds.", "properties": {}}, "caveats": ["The barriers rest on the dipoles of the film's faces, which the potential and the assumed amount of hydrogen set, and the standard errors leave that out. The potential feels no long-range field, and nothing keeps a film unpolarised. So a stack's barriers are for the film's middle, between faces whose own can differ by 2 eV. An insulator that is grown on a sheet may meet it quite differently, and its screening of the sheet's gap isn't included.", "A stack has a gap if r²SCAN gives it over 0.3 eV at its one k-point. The others are averaged in, and the mean is unsound if they are the majority.", "By our own rule, a cell is partly crystallised if its cations' strongest Bragg peak is over half a perfect crystal's. Glassy ones have 0.15 to 0.4 of it, and some lie between.", "The hybrid's gaps of these glasses can miss those of real films by about 2 eV either way. Silica's is 9.9 eV against a measured 8.9 (Afanas'ev and Stesmans, 2000).", "The quick quench leaves defects in some films, such as molecules of water, or silicon with under four anions."], "this_stack": {"electron_barrier_ev": 1.455, "hole_barrier_ev": 3.857, "r2scan_gap_at_one_k_point_ev": 2.286}, "mean_of_all_stacks": {"electron_barrier_ev": 1.613, "hole_barrier_ev": 3.702, "percent_with_a_gap": 100.0}, "partly_crystallised": false, "strongest_bragg_peak_of_the_cations": 0.212, "closest_pair_across_without_hydrogen": {"atoms": "Se–O", "angstrom": 2.94}, "hydrogens_on_no_anion": 0, "oxygens_with_two_or_more_hydrogens": 0, "quench_ps": 14.4, "structure_from_learned_potential": {"lattice_angstrom": [[11.424, 0.0, 0.0], [-5.712, 9.894, 0.0], [0.0, 0.0, 25.394]], "sites_fractional": [["W", 0.1671, 0.6635, 0.0677], ["Se", 0.8352, 0.3311, 0.0027], ["Se", 0.835, 0.3306, 0.134], ["W", 0.3356, 0.9968, 0.0678], ["Se", 0.0003, 0.6633, 0.0023], ["Se", 0.0019, 0.6641, 0.1338], ["W", 0.1679, 0.1641, 0.0686], ["Se", 0.835, 0.8308, 0.0027], ["Se", 0.8358, 0.8319, 0.1333], ["W", 0.333, 0.4963, 0.0686], ["Se", 0.0023, 0.1643, 0.0027], ["Se", 0.0012, 0.1641, 0.134], ["W", 0.501, 0.8317, 0.0679], ["Se", 0.1678, 0.4966, 0.0024], ["Se", 0.1677, 0.498, 0.134], ["W", 0.5014, 0.3306, 0.0687], ["Se", 0.1685, 0.9968, 0.0036], ["Se", 0.1694, 0.9968, 0.1329], ["W", 0.669, 0.6641, 0.0684], ["Se", 0.3343, 0.3301, 0.0035], ["Se", 0.3344, 0.3307, 0.1343], ["W", 0.8356, 0.9983, 0.0681], ["Se", 0.5013, 0.6632, 0.0031], ["Se", 0.5005, 0.6646, 0.1331], ["W", 0.6689, 0.1643, 0.0682], ["Se", 0.3345, 0.8304, 0.0019], ["Se", 0.3335, 0.8301, 0.1327], ["W", 0.8352, 0.4974, 0.0685], ["Se", 0.5022, 0.1649, 0.0028], ["Se", 0.5016, 0.1631, 0.1338], ["W", 0.0014, 0.8298, 0.0681], ["Se", 0.668, 0.497, 0.0032], ["Se", 0.6684, 0.4976, 0.134], ["W", 0.0015, 0.3309, 0.0684], ["Se", 0.6689, 0.9978, 0.0025], ["Se", 0.6682, 0.9973, 0.1334], ["O", 0.889, 0.467, 0.559], ["O", 0.5533, 0.3294, 0.5989], ["Al", 0.1062, 0.2703, 0.7689], ["O", 0.3392, 0.6279, 0.54], ["O", 0.7853, 0.296, 0.8604], ["O", 0.5545, 0.8823, 0.4643], ["O", 0.2337, 0.335, 0.7199], ["O", 0.0632, 0.9941, 0.6798], ["Al", 0.6971, 0.7362, 0.3203], ["O", 0.3842, 0.3458, 0.3401], ["O", 0.9413, 0.7754, 0.8639], ["Al", 0.9094, 0.3832, 0.3803], ["Al", 0.0859, 0.8647, 0.6298], ["O", 0.3374, 0.0617, 0.3488], ["O", 0.8868, 0.7289, 0.42], ["Al", 0.5995, 0.4788, 0.6401], ["O", 0.6491, 0.3543, 0.4968], ["Al", 0.1617, 0.0472, 0.7378], ["O", 0.7636, 0.6351, 0.5331], ["O", 0.74, 0.0888, 0.6705], ["O", 0.8279, 0.3279, 0.7512], ["O", 0.7782, 0.2818, 0.4263], ["O", 0.6301, 0.5021, 0.4244], ["O", 0.1704, 0.3871, 0.3479], ["Al", 0.5994, 0.0304, 0.7138], ["Al", 0.8616, 0.2997, 0.5701], ["Al", 0.6771, 0.0288, 0.5997], ["O", 0.3239, 0.759, 0.6241], ["O", 0.7325, 0.4971, 0.8482], ["O", 0.9988, 0.6099, 0.7892], ["Al", 0.0072, 0.9506, 0.5229], ["Hf", 0.9064, 0.0272, 0.6686], ["O", 0.3273, 0.1285, 0.7187], ["O", 0.8503, 0.4942, 0.3659], ["O", 0.9728, 0.8809, 0.5866], ["O", 0.7735, 0.7926, 0.6587], ["O", 0.5263, 0.849, 0.7035], ["O", 0.6746, 0.0133, 0.3831], ["O", 0.8353, 0.8726, 0.5023], ["O", 0.5695, 0.682, 0.5118], ["Al", 0.998, 0.4589, 0.7693], ["Al", 0.8803, 0.6638, 0.3529], ["Al", 0.8717, 0.6465, 0.8185], ["Al", 0.2746, 0.1711, 0.3675], ["Al", 0.367, 0.914, 0.5974], ["O", 0.3923, 0.8504, 0.3425], ["O", 0.5747, 0.6064, 0.7132], ["O", 0.104, 0.1148, 0.3472], ["O", 0.1508, 0.2776, 0.2639], ["O", 0.4158, 0.3949, 0.5136], ["Al", 0.5149, 0.1242, 0.3639], ["O", 0.8222, 0.9963, 0.5982], ["O", 0.3903, 0.5519, 0.2656], ["O", 0.8756, 0.0077, 0.8393], ["O", 0.3601, 0.6147, 0.4072], ["Al", 0.413, 0.465, 0.7259], ["O", 0.3363, 0.5722, 0.6964], ["Hf", 0.7337, 0.7856, 0.5743], ["Al", 0.0281, 0.2221, 0.4866], ["Al", 0.7073, 0.2325, 0.7996], ["Hf", 0.5079, 0.7975, 0.3891], ["O", 0.5872, 0.8584, 0.5768], ["Al", 0.4771, 0.2592, 0.7477], ["Hf", 0.1836, 0.4146, 0.6518], ["O", 0.6867, 0.575, 0.325], ["Al", 0.0037, 0.4767, 0.4893], ["O", 0.6602, 0.7496, 0.3926], ["O", 0.0834, 0.3905, 0.8015], ["O", 0.6692, 0.7237, 0.2444], ["O", 0.2517, 0.7702, 0.7306], ["O", 0.0038, 0.2336, 0.649], ["Al", 0.5516, 0.3861, 0.838], ["O", 0.475, 0.8399, 0.2288], ["Al", 0.2072, 0.6603, 0.5666], ["Al", 0.8117, 0.0373, 0.7836], ["Al", 0.2687, 0.2433, 0.4896], ["O", 0.8147, 0.687, 0.7634], ["Al", 0.8832, 0.2673, 0.6914], ["O", 0.0678, 0.7485, 0.3572], ["O", 0.883, 0.0593, 0.3007], ["O", 0.2695, 0.9836, 0.6242], ["O", 0.0866, 0.0064, 0.2513], ["Al", 0.2115, 0.4622, 0.4115], ["O", 0.3657, 0.8859, 0.5296], ["O", 0.1532, 0.0797, 0.8955], ["O", 0.1117, 0.9035, 0.778], ["O", 0.1888, 0.3319, 0.4563], ["O", 0.0059, 0.7358, 0.6868], ["Al", 0.4475, 0.9235, 0.2784], ["O", 0.5647, 0.2533, 0.8049], ["O", 0.8978, 0.2638, 0.3338], ["O", 0.49, 0.3582, 0.6881], ["O", 0.5518, 0.1586, 0.7097], ["O", 0.8776, 0.8103, 0.3208], ["Al", 0.2447, 0.8686, 0.3483], ["O", 0.2935, 0.1602, 0.4353], ["O", 0.7745, 0.5473, 0.6545], ["Al", 0.4249, 0.5303, 0.5556], ["Hf", 0.4407, 0.162, 0.6478], ["O", 0.5232, 0.0472, 0.6183], ["O", 0.4566, 0.3916, 0.7837], ["Al", 0.7118, 0.397, 0.4256], ["O", 0.8857, 0.5271, 0.4646], ["Hf", 0.704, 0.0897, 0.4575], ["Hf", 0.714, 0.6956, 0.458], ["O", 0.5831, 0.8004, 0.3132], ["O", 0.5686, 0.5897, 0.602], ["O", 0.2528, 0.8562, 0.4209], ["Al", 0.7869, 0.5037, 0.5218], ["O", 0.8371, 0.33, 0.6358], ["O", 0.6707, 0.0664, 0.7802], ["Hf", 0.3364, 0.0067, 0.4747], ["Al", 0.1036, 0.759, 0.7491], ["O", 0.0901, 0.721, 0.5972], ["Al", 0.0349, 0.2267, 0.3222], ["Al", 0.2952, 0.4104, 0.3001], ["O", 0.8863, 0.1209, 0.4513], ["Hf", 0.0214, 0.9636, 0.8421], ["Al", 0.4823, 0.7828, 0.5209], ["Al", 0.5043, 0.3121, 0.5328], ["O", 0.1279, 0.6433, 0.5013], ["O", 0.0343, 0.4682, 0.6998], ["Al", 0.5076, 0.7172, 0.2518], ["O", 0.5879, 0.2997, 0.3705], ["O", 0.7762, 0.9169, 0.7352], ["Al", 0.3483, 0.7306, 0.691], ["Al", 0.5615, 0.4369, 0.36], ["O", 0.3631, 0.1506, 0.5289], ["Al", 0.7521, 0.0917, 0.3246], ["O", 0.1105, 0.5095, 0.6044], ["Al", 0.9825, 0.9783, 0.3058], ["O", 0.5099, 0.0854, 0.4335], ["O", 0.0991, 0.131, 0.517], ["O", 0.5893, 0.0849, 0.3039], ["Hf", 0.9641, 0.5455, 0.6381], ["O", 0.9898, 0.3321, 0.5222], ["O", 0.7296, 0.1451, 0.5446], ["O", 0.2743, 0.8941, 0.2733], ["O", 0.4741, 0.346, 0.8979], ["Al", 0.8264, 0.689, 0.697], ["O", 0.1123, 0.8993, 0.4894], ["O", 0.0546, 0.4589, 0.4224], ["Al", 0.6384, 0.7767, 0.7052], ["Hf", 0.0595, 0.7354, 0.445], ["O", 0.9366, 0.1687, 0.7406], ["O", 0.1236, 0.1305, 0.7874], ["O", 0.3013, 0.4096, 0.6005], ["H", 0.2387, 0.9461, 0.2567], ["H", 0.6782, 0.6551, 0.226], ["H", 0.0477, 0.9566, 0.2193], ["H", 0.147, 0.2006, 0.2456], ["H", 0.4073, 0.2536, 0.9047], ["H", 0.8678, 0.2988, 0.8704], ["H", 0.763, 0.4361, 0.8634], ["H", 0.1879, 0.1753, 0.8921]]}, "structure_after_r2scan": {"lattice_angstrom": [[11.424, 0.0, 0.0], [-5.712, 9.894, 0.0], [0.0, 0.0, 25.394]], "sites_fractional": [["W", 0.1508, 0.5989, 0.0659], ["Se", 0.8186, 0.2663, 0.0012], ["Se", 0.818, 0.266, 0.1328], ["W", 0.3184, 0.9321, 0.0666], ["Se", 0.9835, 0.5982, 0.0001], ["Se", 0.9855, 0.5994, 0.1323], ["W", 0.1508, 0.0985, 0.0675], ["Se", 0.818, 0.7653, 0.0004], ["Se", 0.8202, 0.7669, 0.1317], ["W", 0.3177, 0.433, 0.0675], ["Se", 0.9855, 0.1003, 0.0014], ["Se", 0.9835, 0.099, 0.1327], ["W", 0.4848, 0.7668, 0.0664], ["Se", 0.1518, 0.4317, 0.0008], ["Se", 0.1511, 0.4341, 0.1328], ["W", 0.4852, 0.2661, 0.0675], ["Se", 0.1518, 0.9325, 0.0011], ["Se", 0.1512, 0.9306, 0.1322], ["W", 0.6518, 0.5994, 0.0668], ["Se", 0.3176, 0.2657, 0.0027], ["Se", 0.3176, 0.2657, 0.1334], ["W", 0.8183, 0.9327, 0.0662], ["Se", 0.4844, 0.5986, 0.0012], ["Se", 0.485, 0.6012, 0.1324], ["W", 0.6517, 0.0993, 0.0667], ["Se", 0.3182, 0.7664, 0.0003], ["Se", 0.3163, 0.7642, 0.1317], ["W", 0.8181, 0.4329, 0.067], ["Se", 0.4849, 0.1003, 0.0011], ["Se", 0.4849, 0.0982, 0.1329], ["W", 0.985, 0.765, 0.0661], ["Se", 0.6511, 0.4321, 0.0013], ["Se", 0.652, 0.4334, 0.1331], ["W", 0.9851, 0.2666, 0.0671], ["Se", 0.6516, 0.9331, 0.0004], ["Se", 0.6528, 0.933, 0.1318], ["O", 0.8934, 0.4825, 0.5595], ["O", 0.5573, 0.3453, 0.5995], ["Al", 0.1111, 0.2827, 0.769], ["O", 0.3439, 0.6432, 0.5401], ["O", 0.7872, 0.3102, 0.8609], ["O", 0.5604, 0.8999, 0.4648], ["O", 0.2372, 0.3469, 0.7193], ["O", 0.0671, 0.0068, 0.6808], ["Al", 0.7018, 0.7537, 0.3203], ["O", 0.3879, 0.3605, 0.3406], ["O", 0.945, 0.7889, 0.8635], ["Al", 0.9141, 0.4005, 0.3803], ["Al", 0.0908, 0.8798, 0.6302], ["O", 0.3417, 0.078, 0.3496], ["O", 0.8914, 0.7449, 0.4201], ["Al", 0.6022, 0.4952, 0.6414], ["O", 0.6533, 0.3697, 0.4972], ["Al", 0.1665, 0.0601, 0.7386], ["O", 0.7701, 0.6524, 0.5329], ["O", 0.744, 0.1028, 0.671], ["O", 0.8322, 0.3402, 0.7516], ["O", 0.7838, 0.2991, 0.4266], ["O", 0.6349, 0.5185, 0.4247], ["O", 0.175, 0.4022, 0.3488], ["Al", 0.6044, 0.0441, 0.7146], ["Al", 0.8658, 0.3149, 0.5702], ["Al", 0.6813, 0.0436, 0.6], ["O", 0.3293, 0.7744, 0.624], ["O", 0.7346, 0.5118, 0.8492], ["O", 0.0014, 0.6227, 0.7893], ["Al", 0.0122, 0.9669, 0.5232], ["Hf", 0.9111, 0.0409, 0.6688], ["O", 0.3319, 0.1414, 0.7196], ["O", 0.8546, 0.5114, 0.3664], ["O", 0.9792, 0.8984, 0.587], ["O", 0.7787, 0.8065, 0.6585], ["O", 0.5305, 0.8623, 0.7036], ["O", 0.68, 0.0313, 0.3831], ["O", 0.8402, 0.8893, 0.5027], ["O", 0.5734, 0.6975, 0.5114], ["Al", 0.0018, 0.4721, 0.7698], ["Al", 0.8851, 0.6811, 0.3527], ["Al", 0.8741, 0.6596, 0.8187], ["Al", 0.2783, 0.1868, 0.3678], ["Al", 0.3714, 0.9294, 0.5975], ["O", 0.398, 0.8695, 0.3429], ["O", 0.5781, 0.617, 0.7094], ["O", 0.1079, 0.1306, 0.3475], ["O", 0.1542, 0.2952, 0.2644], ["O", 0.4206, 0.41, 0.5135], ["Al", 0.5194, 0.14, 0.364], ["O", 0.8259, 0.0111, 0.5988], ["O", 0.3954, 0.569, 0.2674], ["O", 0.8817, 0.0196, 0.8394], ["O", 0.365, 0.6327, 0.408], ["Al", 0.416, 0.4772, 0.7255], ["O", 0.3393, 0.5854, 0.6968], ["Hf", 0.7374, 0.8008, 0.574], ["Al", 0.0329, 0.2384, 0.4863], ["Al", 0.7113, 0.2463, 0.8002], ["Hf", 0.5129, 0.8159, 0.3894], ["O", 0.5912, 0.8734, 0.5768], ["Al", 0.4812, 0.2738, 0.748], ["Hf", 0.1872, 0.4281, 0.6515], ["O", 0.6903, 0.5924, 0.3258], ["Al", 0.0076, 0.4929, 0.4892], ["O", 0.6654, 0.7681, 0.3929], ["O", 0.0887, 0.4039, 0.8005], ["O", 0.6731, 0.7431, 0.2449], ["O", 0.255, 0.7831, 0.7302], ["O", 0.0082, 0.2473, 0.6491], ["Al", 0.5544, 0.4015, 0.8381], ["O", 0.4775, 0.8549, 0.2291], ["Al", 0.2119, 0.6752, 0.5667], ["Al", 0.8164, 0.0493, 0.784], ["Al", 0.2731, 0.2589, 0.49], ["O", 0.8157, 0.6975, 0.7632], ["Al", 0.8872, 0.2806, 0.6917], ["O", 0.0726, 0.765, 0.3572], ["O", 0.8875, 0.0755, 0.3007], ["O", 0.2741, 0.9983, 0.6248], ["O", 0.0955, 0.0217, 0.252], ["Al", 0.2167, 0.4793, 0.4119], ["O", 0.3701, 0.9011, 0.5297], ["O", 0.1572, 0.0851, 0.8987], ["O", 0.1164, 0.9159, 0.7785], ["O", 0.194, 0.3492, 0.4569], ["O", 0.0101, 0.7498, 0.6873], ["Al", 0.4515, 0.9408, 0.278], ["O", 0.5704, 0.2701, 0.8044], ["O", 0.9024, 0.2802, 0.3343], ["O", 0.4928, 0.3702, 0.6881], ["O", 0.5566, 0.1715, 0.7098], ["O", 0.8825, 0.8273, 0.321], ["Al", 0.249, 0.8857, 0.3482], ["O", 0.2957, 0.1747, 0.4357], ["O", 0.7784, 0.5611, 0.6545], ["Al", 0.4297, 0.5457, 0.5551], ["Hf", 0.4458, 0.1767, 0.6483], ["O", 0.5283, 0.0626, 0.6177], ["O", 0.461, 0.4075, 0.7832], ["Al", 0.7163, 0.4135, 0.4259], ["O", 0.8893, 0.5428, 0.4652], ["Hf", 0.71, 0.1068, 0.4575], ["Hf", 0.7189, 0.7125, 0.4577], ["O", 0.5869, 0.8173, 0.314], ["O", 0.5733, 0.6043, 0.601], ["O", 0.2572, 0.872, 0.4211], ["Al", 0.791, 0.5193, 0.5225], ["O", 0.8429, 0.3446, 0.6361], ["O", 0.6762, 0.0802, 0.7808], ["Hf", 0.3403, 0.0225, 0.4746], ["Al", 0.1074, 0.7715, 0.7495], ["O", 0.095, 0.7361, 0.5979], ["Al", 0.0387, 0.2422, 0.3226], ["Al", 0.299, 0.4261, 0.3006], ["O", 0.8918, 0.1372, 0.4508], ["Hf", 0.0286, 0.9779, 0.8432], ["Al", 0.4863, 0.7986, 0.5208], ["Al", 0.5084, 0.3269, 0.5334], ["O", 0.1316, 0.659, 0.5019], ["O", 0.0377, 0.4818, 0.7001], ["Al", 0.511, 0.7341, 0.2531], ["O", 0.5923, 0.3156, 0.3712], ["O", 0.7785, 0.9288, 0.7352], ["Al", 0.3523, 0.7442, 0.6908], ["Al", 0.5658, 0.4528, 0.3602], ["O", 0.3658, 0.1659, 0.5294], ["Al", 0.7565, 0.1087, 0.3242], ["O", 0.1155, 0.5245, 0.6046], ["Al", 0.988, 0.995, 0.3051], ["O", 0.514, 0.1012, 0.4338], ["O", 0.1033, 0.1474, 0.5172], ["O", 0.594, 0.1014, 0.304], ["Hf", 0.9685, 0.5603, 0.6385], ["O", 0.9934, 0.3481, 0.5217], ["O", 0.7346, 0.1601, 0.5447], ["O", 0.279, 0.9109, 0.2737], ["O", 0.4718, 0.3613, 0.8966], ["Al", 0.8307, 0.7024, 0.697], ["O", 0.1158, 0.9142, 0.4896], ["O", 0.0592, 0.4761, 0.4226], ["Al", 0.6421, 0.7892, 0.7046], ["Hf", 0.0638, 0.7512, 0.4448], ["O", 0.9408, 0.18, 0.7404], ["O", 0.1284, 0.1435, 0.7879], ["O", 0.3071, 0.4249, 0.6007], ["H", 0.2406, 0.9592, 0.2561], ["H", 0.6889, 0.6819, 0.2242], ["H", 0.062, 0.9694, 0.2202], ["H", 0.1512, 0.2229, 0.2432], ["H", 0.3827, 0.2832, 0.8979], ["H", 0.8627, 0.3074, 0.8762], ["H", 0.7643, 0.4519, 0.8655], ["H", 0.1527, 0.1566, 0.9171]]}, "definitions": "The barrier for holes is the channel's valence edge less the insulator's, and that for electrons is the insulator's conduction edge less the channel's. By our own rule, the glass's valence edge passes over one filled level for every 20 anions, which in oxides usually puts it 0.2 to 0.7 eV under the highest, and with nitrogen can put it further. Its conduction edge passes over up to as many empty levels that are spread over fewer than ten atoms.", "run_times": ["r²SCAN and HSE06 on the channel in our DFT code, 2 runs (3 to 12 atoms): 24 to 45 s each on 16 vCPUs (AMD EPYC, Intel Xeon).", "melt, quench and vibrations of the glass with PET-MAD, 6 runs (117 atoms): 940 to 1,363 s each on 4 vCPUs (Intel Xeon).", "r²SCAN relaxation of the glass in our DFT code, 6 runs (117 atoms): 84 to 136 s each on 16 vCPUs (AMD EPYC).", "levels of the glass in our DFT code, once with HSE06 and twice with dielectric-dependent PBE0, 6 runs (117 atoms): 218 to 411 s each on 16 vCPUs (AMD EPYC).", "melt and quench of the film with PET-MAD, 16 runs (155 atoms): 2,540 to 5,944 s each on 4 vCPUs (AMD EPYC).", "relaxation of the sheet on the film with PET-MAD and D3, 16 runs (191 atoms): 163 to 2,633 s each on 4 vCPUs (AMD EPYC, Intel Xeon).", "r²SCAN+rVV10 relaxation of the stack in our DFT code, 16 runs (191 atoms): 76 to 162 s each on 16 vCPUs (AMD EPYC, Intel Xeon)."]}